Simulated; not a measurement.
{"formula": "Ni2IrZn6", "space_group": "P-3m1", "property": "plasma frequency and Fermi velocity", "method": {"name": "r²SCAN", "program": "The DFT code and BoltzTraP2 26.3.1", "known_error": "In our tests on 28 metals, its plasma frequencies missed the measured ones by 13% in the median and were mostly too high, most of all in the magnets Fe and FeSn, at 1.7 and 2.6 times the measured."}, "notes": ["BoltzTraP2 interpolated the bands from 564 irreducible k-points. The sums over the Fermi surface are at 300 K, without spin–orbit coupling. The plasma frequency is Drude's, unscreened. All electrons are taken to have one mean free path λ, which isn't calculated. Correlations that make electrons heavier are left out."], "structure": {"cell": {"a": 4.151, "c": 7.739}, "sites": [["Ni", "2d", "1/3", "2/3", 0.2258], ["Ir", "1a", 0, 0, 0], ["Zn", "2c", 0, 0, 0.3241], ["Zn", "2d", "1/3", "2/3", 0.5549], ["Zn", "2d", "1/3", "2/3", 0.8899]], "relaxed_in": "r²SCAN", "starting_structure": "a calculated one from the Alexandria database"}, "values": {"plasma_frequency_eV": 5.2, "rms_fermi_velocity_1e5_m_per_s": 5.4, "resistivity_times_mean_free_path_1e-16_ohm_m2": 11.2, "lowest_plasma_frequency_eV": 4.33, "highest_plasma_frequency_eV": 5.59, "resistivity_times_mean_free_path_along_best_axis_1e-16_ohm_m2": 9.86, "resistivity_times_mean_free_path_along_worst_axis_1e-16_ohm_m2": 15.6}, "ground_state": {"method": "r²SCAN", "program": "dft", "energy_above_hull_meV_per_atom": 93, "magnetic_order": "none"}, "notes_on_the_results": {"notes": ["The plasma frequency is 5.59 eV in the ab plane and 4.33 along c, with a root mean square of 5.20. On their own k-mesh, these sums have 0.45 states per eV and atom at the Fermi level.", "The resistivity times λ is 9.86 × 10⁻¹⁶ Ω m² in the ab plane and 15.6 along c, with a harmonic mean of 11.2."]}, "run_times": {"this_property": ["r²SCAN single point with band energies (9 atoms, 450 k-points, bands at 84 k-points): 25 s on 4 vCPUs (Intel Xeon).", "r²SCAN single point with band energies, 4 runs (9 atoms, 450 k-points): from 8 s to 20 s (both of those: bands at 320 k-points) on 16 vCPUs, summing to 52 s.", "BoltzTraP2, band interpolation and Boltzmann transport, 3 runs (9 atoms): from 12 s (5 bands, 84 irreducible k-points) to 19 s (6 bands, 214 irreducible k-points) on 4 vCPUs (AMD EPYC), summing to 45 s.", "Together these used 19 vCPU-minutes."]}}